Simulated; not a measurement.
{"formula": "FeSi4P4", "space_group": "P1", "property": "effective masses", "method": {"name": "r²SCAN without spin–orbit coupling or phonons, as the bare bands' conductivity masses, averaged over each edge's carriers at 300 K", "program": "The DFT code and BoltzTraP2 26.3.1", "known_error": "We have no test on the edges of a gap that may lie between d levels, whose masses depend strongly on the functional."}, "notes": ["A carrier's mass is the harmonic mean over directions.", "The distance to the next band is the least at one k-point, among the states within 0.1 eV of the edge.", "Coordinates of k are in the reciprocal axes of the conventional cell.", "The remaining notes are on the crystal's structure and ground state.", "The gap in r²SCAN is typically 20 to 30% too narrow, by our tests."], "caution": "Some of these results are doubtful; see the notes after them.", "structure": {"cell": {"a": 4.873, "b": 5.545, "c": 6.06, "alpha": 85.34, "beta": 68.37, "gamma": 70.38}, "sites": [["Fe", "1a", 0, 0, 0], ["Si", "1a", 0.2385, 0.3382, 0.4311], ["Si", "1a", 0.3459, 0.5999, 0.8853], ["Si", "1a", 0.681, 0.7771, 0.2165], ["Si", "1a", 0.8474, 0.9715, 0.6973], ["P", "1a", 0.1568, 0.0113, 0.3091], ["P", "1a", 0.3296, 0.2194, 0.7687], ["P", "1a", 0.6341, 0.3998, 0.1177], ["P", "1a", 0.7638, 0.6423, 0.5646]], "relaxed_in": "r²SCAN", "starting_structure": "a calculated one from the Materials Project"}, "values": {"electron_mass_mₑ": 0.6, "electron_masses_by_direction_mₑ": {"at 24° from c": 0.3, "at 47° from the normal to the bc plane": 0.72, "at 23° from the normal to the ac plane": 3.2}, "electron_density_of_states_mass_mₑ": 1.5, "effective_density_of_conduction_states_at_300_K_per_cm3": 4.8e+19, "conduction_bottom_at": "near k = (0.09, 0.37, 0.5)", "distance_to_the_next_conduction_band_eV": 0.25, "hole_mass_mₑ": 2.1, "hole_masses_by_direction_mₑ": {"at 35° from the normal to the ac plane": 1.4, "at 34° from c": 2.6, "at 34° from the normal to the bc plane": 3.2}, "hole_density_of_states_mass_mₑ": 3.3, "effective_density_of_valence_states_at_300_K_per_cm3": 1.5e+20, "valence_top_at": "Γ", "distance_to_the_next_valence_band_eV": 0.03}, "ground_state": {"method": "r²SCAN", "program": "dft", "energy_above_hull_meV_per_atom": 0, "magnetic_order": "none"}, "notes_on_the_results": {"notes": ["HSE06 puts the conduction bottom at zone-boundary point k = (0, 0, 0.5), so the electrons' masses may differ from these.", "HSE06 puts the valence top at zone-boundary point k = (0.5, 0, 0.5), so the holes' masses may differ from these."]}, "run_times": {"this_property": ["r²SCAN single point with band energies, 5 runs (9 atoms, 75 k-points): from 8 s (bands at 218 k-points) to 17 s (bands at 320 k-points) on 16 vCPUs, summing to 60 s.", "r²SCAN single point with band energies (9 atoms, 75 k-points, bands at 1 k-point): 5 s on 4 vCPUs (AMD EPYC).", "BoltzTraP2, band interpolation and Boltzmann transport (9 atoms, 6 bands, 723 irreducible k-points): 17 s on 4 vCPUs (Intel Xeon).", "Together these used 17 vCPU-minutes."]}}